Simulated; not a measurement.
{"formula": "La14Co3Au6", "space_group": "P3m1", "property": "relaxed structure and formation energy", "method": {"name": "r²SCAN", "program": "our DFT code", "known_error": "On magnetic metals in our tests, it missed measured formation enthalpies by 0.08 eV per atom and volumes by 2% on average. Its competing phases and elements may have used any of our builds. Put on one zero, their energies agreed within 0.13 meV per atom in nine of ten, but about one magnetic run in fifty ended in another state."}, "notes": ["A learned potential took the relaxation's first steps, and DFT finished it. No distortion of lower symmetry was looked for, except any that an order of spins or orbitals brings, so the crystal may be unstable against one.", "The values with spin–orbit coupling rest on a further run, with no atom moved and the spins started along c. All the others leave it out. In our tests on six compounds, our DFT code and VASP differed by 0.01 eV per atom on average in the coupling's effect on the formation energy.", "The hull is built from a list of measured and predicted phases of these elements, in the same method. Most of those were relaxed by a learned potential and then loosely by DFT, which in a few left the potential's cell as it was.", "In our tests the cohesive energies of 22 transition metals missed by 0.4 eV per atom on average, and a compound carries its elements' errors in proportion.", "The states at the Fermi level are averaged over about 0.1 eV.", "A label such as La1 counts that element's sites, in the structure's order.", "The formation energy is relative to double hcp La, ferromagnetic fcc Co (lower in r²SCAN than its usual form) and fcc Au.", "Our list of phases has no other structure of this formula, so none was compared.", "r²SCAN puts the magnetic metals Cr, Fe and Co too low in energy beside many of their compounds, so one that has been made can seem unstable, most of all where that element is among its competing phases. In our tests, the formation energies of CoSb, Co₂P, Zr₂Co, HfCo₂, FeGe, FeSi and Cr₃Si lay about 0.1 to 0.2 eV per atom above measured ones, but those of Pt's alloys with Cr or Fe (CrPt₃, FePt, FePt₃ and Fe₃Pt) lay about as far below."], "caution": "Some of these results are doubtful; see the notes after them.", "values": {"formation_energy_eV_per_atom": -0.455, "energy_above_hull_meV_per_atom": 53, "cohesive_energy_eV_per_atom": 4.36, "band_gap_eV": 0.0, "states_at_fermi_level_per_eV_per_atom": 1.02, "unenhanced_sommerfeld_coefficient_mJ_per_K2_per_mol_of_atoms": 2.4, "density_g_per_cm3": 8.08, "volume_Å3_per_atom": 29.5, "magnetic_order": "ferromagnetic", "kind_of_order_is_decided_in_this_method": false, "net_moment_μB_per_formula_unit": 0.22, "formation_energy_with_spin_orbit_eV_per_atom": -0.476, "band_gap_with_spin_orbit_eV": 0.0, "states_at_fermi_level_with_spin_orbit_per_eV_per_atom": 1.01, "dimensions_of_bonding": 3, "is_polar": true, "nearest_neighbours_Å": {"La–Co": 2.32, "La–Au": 2.98}, "neighbours": {"La1 and La2": "1 Co at 2.32 Å, 3 Au at 2.98 to 2.99 Å and 9 La at 3.78 to 4.04 Å", "La3 and La4": "1 Co at 2.71 to 2.72 Å, 4 Au (2 at 3.13 to 3.14 and 2 at 3.72 to 3.77 Å) and 10 La at 3.78 to 4.04 Å", "La5": "2 Co at 2.88 and 3.71 Å, 3 Au (2 at 3.04 and 1 at 3.26 Å) and 9 La at 3.87 to 4.15 Å", "La6": "2 Co at 2.92 and 3.76 Å, 3 Au (2 at 3.08 and 1 at 3.15 Å) and 7 La at 3.93 to 4.02 Å", "Co1 and Co2": "7 La (1 at 2.32, 3 at 2.71 to 2.72 and 3 at 3.71 to 3.76 Å)", "Co3": "6 La (3 at 2.88 and 3 at 2.92 Å) [octahedron]", "Au1": "8 La (6 at 2.99 to 3.26 and 2 at 3.72 Å)", "Au2": "8 La (6 at 2.98 to 3.15 and 2 at 3.77 Å) and 1 Co at 3.59 Å"}, "lowest_mixture_of_other_formulas": [{"formula": "La2Au", "space_group": "Pnma", "share_of_atoms": 0.652, "formation_energy_eV_per_atom": -0.632, "structure_is_from": "the Materials Project"}, {"formula": "LaCo", "space_group": "P6_3/mmc", "share_of_atoms": 0.261, "formation_energy_eV_per_atom": -0.07, "structure_is_from": "our own calculations"}, {"formula": "LaAu", "space_group": "Cmcm", "share_of_atoms": 0.087, "formation_energy_eV_per_atom": -0.9, "structure_is_from": "the Materials Project"}], "energy_above_that_mixture_meV_per_atom": 53}, "structure": {"cell": {"a": 10.403, "c": 7.241}, "sites": [["La", "1a", 0, 0, 0], ["La", "1b", "1/3", "2/3", 0.4908], ["La", "3d", 0.1236, 0.8764, 0.4655], ["La", "3d", 0.2096, 0.7904, 0.9565], ["La", "3d", 0.5362, 0.4638, 0.2585], ["La", "3d", 0.7955, 0.2045, 0.7852], ["Co", "1a", 0, 0, 0.68], ["Co", "1b", "1/3", "2/3", 0.1704], ["Co", "1c", "2/3", "1/3", 0.0301], ["Au", "3d", 0.4793, 0.5207, 0.6864], ["Au", "3d", 0.8544, 0.1456, 0.1954]], "relaxed_in": "r²SCAN", "before_relaxation": {"source": "a calculated one from the Alexandria database", "space_group": "P3m1", "cell": {"a": 10.46, "c": 7.223}, "sites": [["La", "1a", 0, 0, 0], ["La", "1b", "1/3", "2/3", 0.4902], ["La", "3d", 0.1243, 0.8757, 0.4608], ["La", "3d", 0.2093, 0.7907, 0.9508], ["La", "3d", 0.5352, 0.4648, 0.2486], ["La", "3d", 0.7948, 0.2052, 0.7812], ["Co", "1a", 0, 0, 0.6654], ["Co", "1b", "1/3", "2/3", 0.1567], ["Co", "1c", "2/3", "1/3", 0.0219], ["Au", "3d", 0.4801, 0.5199, 0.6799], ["Au", "3d", 0.8541, 0.1459, 0.1915]]}}, "notes_on_the_results": {"notes": ["Another state ties with parallel spins, which are shown by convention.", "The magnetic order is undecided, since the lowest states are too close to rank with confidence. DFT often gives a metal weak moments that the real one lacks, so this one's may not be real."]}, "run_times": {"relaxation_and_ground_state": ["The learned potential PET-OMat, first guess at the structure, which DFT may not use (23 atoms): 8 s on 4 vCPUs (Intel Xeon).", "Our DFT code, r²SCAN single point, 2 runs (23 atoms): 91 s (72 k-points, light settings) and 1.9 min (18 k-points, spin-polarised) on 4 vCPUs (Intel Xeon).", "Our DFT code, r²SCAN single point, 7 runs (spin-polarised): from 70 s (23 atoms, 72 k-points, light settings) to 21 min (46 atoms, 90 k-points) on 16 vCPUs (Intel Xeon), summing to 46 min.", "Our DFT code, r²SCAN relaxation (23 atoms, 72 k-points, spin-polarised, 7 steps): 4.2 min on 16 vCPUs (Intel Xeon).", "Our DFT code, r²SCAN single point with band energies (23 atoms, 180 k-points, bands at 68 k-points, spin-polarised): 8.4 min on 16 vCPUs (Intel Xeon).", "Our DFT code, r²SCAN single point with density of states (23 atoms, 36 k-points, 288-point k-mesh for the density of states, spin-polarised): 3.4 min on 16 vCPUs (Intel Xeon).", "Our DFT code, r²SCAN+SOC single point with density of states (23 atoms, 36 k-points, 288-point k-mesh for the density of states): 9.2 min on 16 vCPUs (Intel Xeon).", "Together these used 19 vCPU-hours."]}}